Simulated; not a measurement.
{"formula": "TaWCrMn", "space_group": "F-43m", "property": "relaxed structure and formation energy", "method": {"name": "r²SCAN", "program": "dft", "known_error": "On alloys and other crystals with few anions or none in our tests, it missed measured formation enthalpies by 0.05 eV per atom and volumes by 1.5% on average. Its competing phases and elements may have used any of our builds. Put on one zero, their energies agreed within 0.13 meV per atom in nine of ten, but about one magnetic run in fifty ended in another state."}, "notes": ["A learned potential took the relaxation's first steps, and DFT finished it. No distortion of lower symmetry was looked for, except any that an order of spins or orbitals brings, so the crystal may be unstable against one.", "The values with spin–orbit coupling rest on a further run, with no atom moved. All the others leave it out.", "The hull is built from a list of measured and predicted phases of these elements, in the same method. Most of those were relaxed by a learned potential and then loosely by DFT, which in a few left the potential's cell as it was.", "In our tests the cohesive energies of 22 transition metals missed by 0.4 eV per atom on average, and a compound carries its elements' errors in proportion.", "The states at the Fermi level are averaged over about 0.1 eV.", "Our list of phases has no other structure of this formula, so none was compared.", "r²SCAN puts the magnetic metals Cr, Fe and Co too low in energy beside many of their compounds, so one that has been made can seem unstable, most of all where that element is among its competing phases. In our tests, the formation energies of CoSb, Co₂P, Zr₂Co, HfCo₂, FeGe, FeSi and Cr₃Si lay about 0.1 to 0.2 eV per atom above measured ones, but those of Pt's alloys with Cr or Fe (CrPt₃, FePt, FePt₃ and Fe₃Pt) lay about as far below."], "values": {"formation_energy_eV_per_atom": 0.051, "energy_above_hull_meV_per_atom": 129, "cohesive_energy_eV_per_atom": 5.61, "band_gap_eV": 0.0, "states_at_fermi_level_per_eV_per_atom": 0.3, "unenhanced_sommerfeld_coefficient_mJ_per_K2_per_mol_of_atoms": 0.71, "density_g_per_cm3": 14.14, "volume_Å3_per_atom": 13.85, "magnetic_order": "none", "formation_energy_with_spin_orbit_eV_per_atom": 0.047, "band_gap_with_spin_orbit_eV": 0.0, "states_at_fermi_level_with_spin_orbit_per_eV_per_atom": 0.16, "dimensions_of_bonding": 3, "is_polar": false, "nearest_neighbours_Å": {"Ta–Cr": 2.62, "Ta–Mn": 2.62, "W–Cr": 2.62}, "neighbours": {"Ta": "4 Mn at 2.62 Å, 4 Cr at 2.62 Å and 6 W at 3.03 Å", "W": "4 Cr at 2.62 Å, 4 Mn at 2.62 Å and 6 Ta at 3.03 Å", "Cr": "4 Ta at 2.62 Å, 4 W at 2.62 Å and 6 Mn at 3.03 Å", "Mn": "4 Ta at 2.62 Å, 4 W at 2.62 Å and 6 Cr at 3.03 Å"}, "lowest_mixture_of_other_formulas": [{"formula": "TaW2", "space_group": "I4/mmm", "share_of_atoms": 0.375, "formation_energy_eV_per_atom": -0.119, "structure_is_from": "OQMD"}, {"formula": "TaMn", "space_group": "Pm-3m", "share_of_atoms": 0.25, "formation_energy_eV_per_atom": -0.131, "structure_is_by_analogy": true}, {"formula": "Cr", "share_of_atoms": 0.25}, {"formula": "Mn", "share_of_atoms": 0.125}], "energy_above_that_mixture_meV_per_atom": 129}, "structure": {"cell": {"a": 6.052}, "sites": [["Ta", "4a", 0, 0, 0], ["W", "4b", 0.5, 0.5, 0.5], ["Cr", "4c", 0.25, 0.25, 0.25], ["Mn", "4d", 0.75, 0.75, 0.75]], "relaxed_in": "r²SCAN", "before_relaxation": {"source": "a calculated one from the Alexandria database", "space_group": "F-43m", "cell": {"a": 6.089}, "sites": [["Ta", "4a", 0, 0, 0], ["W", "4b", 0.5, 0.5, 0.5], ["Cr", "4c", 0.25, 0.25, 0.25], ["Mn", "4d", 0.75, 0.75, 0.75]]}}, "notes_on_the_results": {"notes": ["The formation energy is relative to bcc Ta, bcc W, antiferromagnetic bcc Cr and antiferromagnetic δ-Mn (lower in r²SCAN than its usual form).", "No lower state came from starting with parallel or opposed spins."]}, "run_times": {"relaxation_and_ground_state": ["The learned potential PET-OMat, first guess at the structure, which DFT may not use (4 atoms): 7 s on 4 vCPUs (AMD EPYC).", "r²SCAN single point, 19 runs: from 5 s (4 atoms, 8×8×8 k-mesh, light settings) to 39 s (16 atoms, 128 k-points, spin-polarised, light settings) on 4 vCPUs (AMD EPYC), summing to 5.4 min.", "r²SCAN relaxation, 4 runs (4 atoms): from 8 s (9×9×9 k-mesh, 4 steps) to 17 s (9×9×9 k-mesh, spin-polarised, 5 steps) on 4 vCPUs (AMD EPYC), summing to 57 s.", "r²SCAN single point (4 atoms, 8×8×8 k-mesh, spin-polarised, light settings): 13 s on 4 vCPUs (AMD EPYC).", "r²SCAN single point with band energies (4 atoms, 9×9×9 k-mesh, bands at 132 k-points): 9 s on 4 vCPUs (AMD EPYC).", "r²SCAN single point with density of states (4 atoms, 14×14×14 k-mesh): 10 s on 4 vCPUs (AMD EPYC).", "r²SCAN+SOC single point with density of states (4 atoms, 14×14×14 k-mesh): 15 s on 16 vCPUs (AMD EPYC).", "Together these used 32 vCPU-minutes."]}}